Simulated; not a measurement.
{"formula": "Th3NpN6", "space_group": "R-3", "property": "effective masses", "method": {"name": "r²SCAN without spin–orbit coupling or phonons, as the bare bands' conductivity masses, averaged over each edge's carriers at 300 K", "program": "The DFT code and BoltzTraP2 26.3.1"}, "notes": ["A carrier's mass is the harmonic mean over directions.", "The distance to the next band is the least at one k-point, among the states within 0.1 eV of the edge.", "A density-of-states mass is that of one band with both spins which would hold as many carriers.", "The moments are held in their order, which a real crystal may have lost at 300 K. Another order, even of nearly the same energy, can halve or double a heavy mass.", "Values are capped at 50 mₑ. A heavier mass is only rough, and the interpolation's noise can make it far too light.", "In reality an actinide's 5f bands are much changed by spin–orbit coupling and by correlation, which are left out, so the figures for any edge that is made of them are only a rough guide.", "Coordinates of k are in the reciprocal axes of the conventional cell.", "The remaining notes are on the crystal's structure and ground state.", "A partly filled 5f shell has several states in r²SCAN, and a calculation can end in one that is up to 0.1 eV per atom above the lowest, with another gap and another ranking of the magnetic orders.", "The ground state's moments on neptunium are the spins alone, without the orbital moments that spin–orbit coupling brings. The real moments on neptunium, and their order, may be quite different, or they may vanish.", "r²SCAN puts the filled 5f levels of neptunium too high and the empty ones too low, so the real gap may be much wider than r²SCAN's.", "With spin–orbit coupling a gap in r²SCAN is usually too narrow, so it needn't be nearer the real one than the gap without.", "r²SCAN can choose the wrong magnetic order, or give one to a crystal that really has none."], "caution": "Some of these results are doubtful; see the notes after them.", "structure": {"cell": {"a": 10.056, "c": 11.686}, "sites": [["Th", "18f", 0.0377, 0.2661, 0.2103], ["Np", "3a", 0, 0, 0], ["Np", "3b", 0, 0, 0.5], ["N", "18f", 0.026, 0.179, 0.8813], ["N", "18f", 0.0332, 0.2062, 0.4092]], "relaxed_in": "r²SCAN", "starting_structure": "a calculated one from the Alexandria database"}, "values": {"electron_mass_mₑ": 6.6, "electron_masses_by_direction_mₑ": {"in the ab plane": 6.8, "along c": 6.2}, "electron_density_of_states_mass_mₑ": 7.4, "effective_density_of_conduction_states_at_300_K_per_cm3": 5e+20, "conduction_bottom_at": "Γ", "distance_to_the_next_conduction_band_of_its_spin_eV": 0.0, "distance_to_the_conduction_bottom_of_the_other_spin_eV": 0.03, "hole_mass_mₑ": "over 50", "hole_density_of_states_mass_mₑ": 20, "effective_density_of_valence_states_at_300_K_per_cm3": 2.3e+21, "valence_top_at": "near k = (0.08, 0.67, 0.27)", "distance_to_the_next_valence_band_of_its_spin_eV": 0.07, "distance_to_the_valence_top_of_the_other_spin_eV": 0.03}, "ground_state": {"method": "r²SCAN", "program": "dft", "energy_above_hull_meV_per_atom": 0, "magnetic_order": "ferrimagnetic", "kind_of_order_is_decided_in_this_method": false}, "notes_on_the_results": {"notes": ["Holes, whose edge lies at a point near k = (0.08, 0.67, 0.27): 160 mₑ in all directions. Their density-of-states mass, that of one band with both spins which would hold as many carriers as all their valleys do, is 20.4 mₑ. At the edge's own wavevector, the next band of its spin lies 0.20 eV lower. Among the states within 0.1 eV of the edge, that vertical distance falls to about 0.07 eV. The other spin's edge lies about 0.03 eV lower.", "HSE06 puts the valence top at zone-boundary point k = (0.5, 0.5, 0), so the holes' masses may differ from these.", "The remaining notes are on the crystal's structure and ground state.", "The magnetic order is undecided, since the lowest states are too close to rank with confidence."], "on_the_method": {"known_error": "We have no test on magnets or on bands as narrow as its electrons' and holes', whose masses depend strongly on the functional, and whose real carriers often hop as small polarons."}}, "run_times": {"this_property": ["r²SCAN single point with band energies, 7 runs (20 atoms, 128 k-points, spin-polarised): from 33 s (bands at 1 k-point) to 2.5 min (bands at 320 k-points) on 16 vCPUs, summing to 8.3 min.", "BoltzTraP2, band interpolation and Boltzmann transport (20 atoms, 28 bands, 331 irreducible k-points): 27 s on 4 vCPUs (Intel Xeon).", "Together these used 2.2 vCPU-hours."]}}